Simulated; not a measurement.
{"series": "Loss of X from InIX2 as a radical, in the gas", "what_changes": "the ligand X", "about": "These values are gathered from the members' own records, and the series may have further members that aren't given here. A pair of members is compared in the methods that have both. The methods disagree on it if two put it in opposite orders, each by more than any stated margin, and it's otherwise too close to tell if one is within that margin. Signs are counted likewise. A percentage is null where the mean size is within the margin. Agreement between methods doesn't show that they're right.", "quantities": [{"quantity": "the reaction's enthalpy at 298 K, in kJ/mol", "methods_and_checks": ["Single points, in Gaussian bases, on PBE0-D3(BJ) structures, with shared vibrational and spin–orbit terms. CCSD(T) is in a triple-zeta basis, with MP2's correction to quadruple zeta. A member may never have been made. The check that follows covers only the members that are marked as within it. On 36 measured main-group bond enthalpies (nearly all to H, halogens or alkyls, and none of them to Ga or In), ωB97M-V is off by a mean of 10 kJ/mol (3.1%), and passes the marks that were set beforehand."], "members": [{"member": "InH2I (X = H)", "ωB97M-V": 288.9, "PBE0-D3(BJ)": 271.7, "r²SCAN-D4": 272.1, "ωB97M(2)": 287.0, "CCSD(T)": 285.8}, {"member": "InMe2I (X = Me)", "ωB97M-V": 261.6, "PBE0-D3(BJ)": 247.4, "r²SCAN-D4": 229.4, "ωB97M(2)": 262.9, "CCSD(T)": 256.3}, {"member": "InCl2I (X = Cl)", "ωB97M-V": 358.3, "PBE0-D3(BJ)": 348.1, "r²SCAN-D4": 349.0, "ωB97M(2)": 357.5, "CCSD(T)": 349.6}], "agreement": {"margin": 4.0, "all methods": {"on_each_member's_sign": {"agree": 3, "disagree": 0}, "on_each_pair's_order": {"agree": 3, "disagree": 0}}, "PBE0-D3(BJ) against ωB97M-V": {"on_each_member's_sign": {"agree": 3, "disagree": 0}, "on_each_pair's_order": {"agree": 3, "disagree": 0}, "mean_difference": -13.9, "mean_absolute_difference_as_percent_of_the_mean_size": 4.6, "mean_absolute_difference_in_changes_between_members_as_percent_of_their_mean_size": 7.2}, "r²SCAN-D4 against ωB97M-V": {"on_each_member's_sign": {"agree": 3, "disagree": 0}, "on_each_pair's_order": {"agree": 3, "disagree": 0}, "mean_difference": -19.4, "mean_absolute_difference_as_percent_of_the_mean_size": 6.4, "mean_absolute_difference_in_changes_between_members_as_percent_of_their_mean_size": 23.7}, "ωB97M(2) against ωB97M-V": {"on_each_member's_sign": {"agree": 3, "disagree": 0}, "on_each_pair's_order": {"agree": 3, "disagree": 0}, "mean_difference": -0.467, "mean_absolute_difference_as_percent_of_the_mean_size": 0.4, "mean_absolute_difference_in_changes_between_members_as_percent_of_their_mean_size": 3.3}, "CCSD(T) against ωB97M-V": {"on_each_member's_sign": {"agree": 3, "disagree": 0}, "on_each_pair's_order": {"agree": 3, "disagree": 0}, "mean_difference": -5.7, "mean_absolute_difference_as_percent_of_the_mean_size": 1.9, "mean_absolute_difference_in_changes_between_members_as_percent_of_their_mean_size": 5.8}}}, {"quantity": "the length of the bond that breaks, in Å", "methods_and_checks": ["Relaxed in PBE0-D3(BJ), in the DFT code. On 33 measured gas-phase bond lengths, PBE0-D3(BJ) is off by a mean of 0.009 Å (0.5%), and passes the marks that were set beforehand."], "members": [{"member": "InH2I (X = H)", "PBE0-D3(BJ)": 1.71}, {"member": "InMe2I (X = Me)", "PBE0-D3(BJ)": 2.14}, {"member": "InCl2I (X = Cl)", "PBE0-D3(BJ)": 2.304}]}]}